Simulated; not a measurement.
{"material": "amorphous Zn₇₆Ga₂₄ oxide", "nominal_atomic_percent": {"Ga": 11.32, "O": 52.83, "Zn": 35.85}, "how_its_cells_were_made": "The learned potential PET-MAD-S 1.6 cooled 6 melts of about 102 atoms (starting temperature 2900 to 3300 K) at 63 to 73 K/ps, with its pressure corrected to DFT's, to 45% of their starting temperature, and then to 300 K in a few ps. VASP, in r²SCAN+rVV10 without spin, then relaxed each glass's atoms and volume at 0 K. Springs kept the hot anions from pairing. So fast a quench leaves more disorder than a real glass has, and the composition may really crystallise or unmix.", "cell": "Number 1 of 6. One cell's values scatter about the glass's.", "atoms_in_the_cell": {"Ga": 12, "O": 55, "Zn": 37}, "structure": {"method": "A learned potential's quench, last relaxed in r²SCAN+rVV10 by our DFT code.", "cubic_cell_side_angstrom": 10.827, "positions_angstrom": {"Ga": [[9.81, 0.38, 7.02], [2.0, 6.22, 7.89], [4.22, 4.49, 4.2], [10.06, 6.36, 5.02], [8.36, 5.83, 7.58], [2.54, 9.65, 4.05], [1.07, 7.64, 10.7], [7.74, 10.6, 3.21], [10.37, 1.6, 4.05], [6.83, 0.69, 6.26], [6.68, 0.9, 9.57], [0.45, 2.31, 0.93]], "O": [[7.14, 3.31, 2.02], [10.04, 0.84, 0.58], [2.34, 6.91, 1.07], [9.77, 7.99, 5.8], [1.68, 1.44, 10.55], [5.58, 4.91, 10.75], [8.52, 7.4, 8.53], [2.97, 3.92, 10.21], [3.5, 0.27, 3.39], [3.78, 6.49, 8.51], [0.77, 1.18, 2.71], [1.57, 4.44, 7.53], [6.81, 1.67, 7.93], [9.1, 9.38, 2.96], [6.84, 9.9, 9.47], [0.76, 9.34, 0.31], [4.25, 2.32, 1.84], [6.82, 5.74, 6.53], [6.65, 10.79, 1.71], [4.91, 1.24, 9.94], [0.96, 9.06, 3.31], [10.82, 3.2, 4.75], [10.5, 6.78, 0.84], [8.19, 10.35, 6.86], [7.81, 2.15, 10.36], [8.28, 5.37, 0.32], [6.52, 10.47, 4.55], [9.75, 5.31, 6.48], [0.77, 6.08, 3.96], [0.12, 10.15, 8.1], [4.92, 7.99, 0.48], [1.68, 3.56, 1.88], [4.81, 3.7, 7.59], [7.43, 2.31, 5.6], [10.77, 3.44, 10.12], [10.49, 0.27, 5.31], [3.63, 8.14, 3.94], [10.19, 2.06, 7.62], [2.56, 1.83, 7.65], [3.28, 2.92, 4.69], [4.05, 5.27, 2.49], [8.02, 4.25, 8.46], [5.67, 8.33, 6.67], [0.75, 7.03, 9.02], [8.71, 6.08, 3.68], [6.26, 7.43, 3.4], [9.94, 3.59, 1.88], [8.69, 1.37, 3.25], [3.13, 9.48, 8.62], [7.65, 7.91, 0.82], [1.59, 7.38, 6.54], [4.97, 0.49, 6.56], [3.72, 5.57, 5.61], [2.61, 10.22, 5.81], [6.0, 4.33, 4.22]], "Zn": [[10.26, 4.92, 0.31], [5.02, 6.43, 6.89], [7.35, 8.89, 7.87], [2.56, 2.08, 2.93], [5.34, 3.91, 1.66], [0.49, 4.25, 3.23], [4.2, 9.53, 7.05], [3.49, 2.05, 0.04], [1.97, 10.8, 7.64], [10.75, 3.64, 6.61], [4.3, 7.28, 2.27], [8.1, 7.72, 2.68], [2.45, 6.87, 4.95], [10.25, 9.34, 4.59], [6.87, 5.99, 4.6], [8.51, 1.92, 1.32], [6.72, 3.51, 7.02], [7.21, 4.0, 10.23], [0.04, 8.23, 7.46], [5.03, 0.64, 2.3], [2.7, 4.96, 0.99], [6.42, 9.36, 0.42], [6.36, 6.55, 0.42], [5.65, 8.71, 4.72], [8.4, 4.78, 2.23], [7.2, 2.82, 3.87], [10.81, 10.28, 1.86], [1.59, 2.98, 9.05], [3.89, 8.21, 9.72], [3.66, 1.07, 5.3], [8.94, 7.18, 10.42], [4.38, 4.69, 9.2], [3.07, 3.6, 6.6], [0.43, 0.01, 9.98], [9.22, 2.73, 9.09], [0.9, 7.3, 2.43], [4.54, 1.73, 8.09]]}}, "density": {"method": "The volume that VASP's r²SCAN+rVV10 gave after the learned potential's quench.", "known_error": "It was 4% from the measured density (root mean square) in 45 oxide glasses and dense films.", "g_per_cm3": 5.41}, "thermal_conductivity": {"method": "Calculated by the harmonic theory of Allen and Feldman, in r²SCAN+rVV10 without spin, by our plane-wave PAW DFT code. That relaxed the cell's atoms again at its volume, to 0.003 eV/Å, and found its force constants by perturbation theory, at 500 eV and Γ. They were interpolated to 4×4×4 wavevectors, with the long-ranged forces of the Born charges. A mode's diffusivity sums its couplings to the others by the heat flux, and we gave that sum's delta function a Gaussian's standard deviation of 0.91 meV, which is four spacings of the lower half of the modes. The modes have Bose–Einstein statistics, and the structure is frozen at every temperature. Anharmonicity, the long free paths of sound waves, any electrons' heat and a film's interfaces are left out.", "known_error": "It usually reads low, and it failed its check on films. For about 55 bulk oxide glasses at room temperature, it gave a median 0.8 of the measured value, and 0.65 to 1.1 for eight in ten. About a quarter of those were measured as diffusivities, which we multiplied by our own heat capacities. For 19 oxide and nitride films the median was 0.8 too, but that range was 0.5 to 1.6, and it predicted the changes between one laboratory's films no better than assuming none. In–Zn and In–Ga–Zn oxides read 0.45 to 0.75, and no oxide of Hf or Zr could be checked. Other temperatures are nearly unchecked, and the cold values can be much lower still, as Si₃N₄'s was at 100 K.", "at_300_k_w_per_m_k": 0.78, "along_x_y_and_z_at_300_k_w_per_m_k": [0.714, 0.797, 0.828], "by_temperature_w_per_m_k": {"100 K": 0.475, "150 K": 0.603, "200 K": 0.686, "250 K": 0.742, "300 K": 0.78, "400 K": 0.826, "500 K": 0.85, "600 K": 0.865}}, "dielectric_response": {"method": "Perturbation theory in r²SCAN+rVV10 by our DFT code, on a shifted 2×2×2 mesh, with the ions' part from the harmonic modes at Γ. One soft mode can dominate that part in a cell.", "known_error": "These weren't themselves checked against measurements. In 356 oxide cells both constants were a median 2% above those of a method in VASP, whose static constant erred by about 25% against measured oxides. That one was 1.6 to 1.8 times too high for five of nine films with much La or Zr, and only 0.4 to 0.6 of the four highest measured constants, those of Nb₂O₅, SrTa₂O₆, LaLuO₃ and a bismuth borate.", "electronic_dielectric_constant": 4.04, "static_dielectric_constant": 14.0, "mean_born_charges_e": {"Ga": 2.81, "O": -2.02, "Zn": 2.09}}, "run_times": ["r²SCAN+rVV10 relaxation, perturbation theory with a field and Allen–Feldman sums in our DFT code (104 atoms): 679 s on 16 vCPUs (AMD EPYC)."]}